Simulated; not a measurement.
{"subject": "Diffusion of Na along the (11-21)[1-100] symmetric tilt boundary of Ru (hcp)", "series": ["Solutes and the host's own atoms diffusing along the (11-21)[1-100] symmetric tilt boundary of Ru (hcp), in which the moving element changes", "Diffusion of Na along grain boundaries of Ru (hcp), in which the boundary changes", "Diffusion of Na along the (11-21)[1-100] symmetric tilt boundary of metals, in which the host changes"], "method": "Plane-wave PAW r²SCAN, at a cutoff of 450 eV, with no spin–orbit coupling, zero-point energy, tunnelling or entropy. The periodic cell has 160 sites and one defect, 9.4 Å from its images. Its size is fixed, as are the atoms at its second boundary, 12.9 Å away. The perfect crystal's cell has 96 sites, and meshes that are about as dense. A learned potential proposed the defect's forms and the hops between them, some of several atoms at once, within about 4.5 Å of the boundary. An optimiser of ours then relaxed on r²SCAN's forces the forms that might be lowest, and the forms and saddles of the lowest routes, aiming at 0.03 eV/Å, on 5 k-points and with a Gaussian smearing of 0.25 eV. Those runs had no spin. It passed by those of the host's hops that the potential, corrected by the case's DFT results, put about 0.3 eV or more under their route's top. Hops in which atoms pass from site to site in a ring round the cell were left out. Each relaxed hop was traced from end to end, in steps that move no atom by more than about 1 Å, so a short one may have no points but its ends and its top. No frequencies were calculated. Each energy is a single point on 29 k-points, with a search for lower electronic states, extrapolated from a smearing of 0.15 eV. There the program solves a few k-points and interpolates to the rest, and the search's trials take a coarser mesh. The other methods are such single points on r²SCAN's deciding structures, on 29 k-points, scaled to their own volume of Ru: PBEsol (360 eV, lengths × 0.9954) and RPBE (360 eV, lengths × 1.0116). Lengths, charges and moments are r²SCAN's. A route is a chain of hops that carries Na on without end, at least partly along the named direction, and its migration barrier is its highest point over that defect's lowest form. A guest and its vacancy or extra atom travel together, within about half the cell's width, so routes on which they part are left out. Each activation energy counts from the lowest state in its own cell, so where the boundary binds the mover it can have a higher one than the crystal and still carry more. An activation energy adds the cost of forming that defect from the lowest state of Na in the same cell, with the host's atoms taken from or given to the perfect crystal.", "known_errors": "In random cases without a gap, a second search, twice as hard and on another potential, changed the easiest direction's value by 0.03 eV on average (2% of the mean value), and by over 0.1 eV in 4 of 32, and the other direction's by 0.02 eV on average (1% of the mean value), and by over 0.1 eV in 3 of 32. In tests, mostly of metals' grain boundaries, a new search in a cell of about twice the area changed the easiest direction's value by 0.15 eV on average (8% of the mean value), and by over 0.1 eV in 7 of 12, and the other direction's by 0.13 eV on average (6% of the mean value), and by over 0.1 eV in 3 of 11. One ordered boundary or interface at 0 K isn't a real one, which is more disordered and has many routes.", "lab_check": "This sort missed its lab check, of activation energies in metals. Differences between guests in one metal were off by 0.41 eV, or 148% of their measured size. Differences between metals' self-diffusion were off by 0.50 eV, or 54% of their measured size. Most guests' measurements are of the triple product, which includes segregation, and were compared with the route's top over the guest in the perfect crystal. The median of three of our higher-energy boundaries stood for a polycrystal. Each was taken in its easiest direction, though a real polycrystal needs the harder ones too.", "clean_boundary": {"method": "r²SCAN", "crystal": "hcp", "disorientation_deg": 35.21, "energy_J_m2": 0.995, "excess_volume_A": 0.05, "work_of_separation_J_m2": 6.13, "roomiest_hole_radius_A": 1.89, "roomiest_hole_radius_in_the_bulk_A": 1.89, "repeat_in_coincidence_cells": 1, "found_by": "A search of 2,897 trials on interatomic potentials, ranked by the learned PET-MAD, varied the grains' slide, the boundary's number of atoms and its repeat, at the crystal's composition. r²SCAN relaxed the lowest candidates, and this is the lowest of those that ended soundly, or the simplest that ties with it."}, "in_the_perfect_crystal": [{"defect": "Na on a site", "searched": {"PET-MAD": {"starts": 5, "forms": 1}, "r²SCAN": {"forms": 1}}, "forms": [{"form": "A", "Na": {"neighbours_A": {"Ru": [2.7, 2.7, 2.7, 2.7, 2.7, 2.7, 2.75, 2.75, 2.75, 2.75, 2.75, 2.75]}, "next_atom_beyond_those_A": 3.76, "Voronoi_volume_A3": 14.3, "from_the_nearest_Ru_site_A": 0.0, "Bader_charge_e": 0.73}, "over_the_lowest_form_eV": {"r²SCAN": 0.0}}], "lowest_form_over_the_lowest_state_of_Na_here_eV": {"r²SCAN": 0.0, "PBEsol": 0.0, "RPBE": 0.0}}, {"defect": "Na in place of Ru, with one Ru vacancy", "searched": {"PET-MAD": {"starts": 40, "forms": 9, "paths": 30}, "r²SCAN": {"forms": 4, "paths": 3, "further_tops_looked_at": 2}}, "forms": [{"form": "A", "Na": {"neighbours_A": {"Ru": [2.62, 2.63, 2.65, 2.65, 2.76, 2.76, 2.78, 2.87, 2.88, 2.88, 2.88]}, "next_atom_beyond_those_A": 3.57, "Voronoi_volume_A3": 16.2, "from_the_nearest_Ru_site_A": 0.27, "Bader_charge_e": 0.74}, "emptiest_Ru_site_before_it_was_emptied": {"neighbours_A": {"Ru": [2.64, 2.64, 2.64, 2.64, 2.64, 2.64, 2.7, 2.7, 2.7, 2.7, 2.7, 2.7]}, "next_atom_beyond_those_A": 3.78, "Voronoi_volume_A3": 13.5}, "nearest_atom_to_that_site_now_A": 2.37, "Na_to_that_A": 2.37, "over_the_lowest_form_eV": {"r²SCAN": 0.0}}, {"form": "B", "Na": {"neighbours_A": {"Ru": [2.63, 2.64, 2.68, 2.69, 2.7, 2.7, 2.8, 2.8, 2.85, 2.85, 2.98]}, "next_atom_beyond_those_A": 3.57, "Voronoi_volume_A3": 16.1, "from_the_nearest_Ru_site_A": 0.24, "Bader_charge_e": 0.73}, "emptiest_Ru_site_before_it_was_emptied": {"neighbours_A": {"Ru": [2.64, 2.64, 2.64, 2.64, 2.64, 2.64, 2.7, 2.7, 2.7, 2.7, 2.7, 2.7]}, "next_atom_beyond_those_A": 3.78, "Voronoi_volume_A3": 13.5}, "nearest_atom_to_that_site_now_A": 2.46, "Na_to_that_A": 2.46, "over_the_lowest_form_eV": {"r²SCAN": 0.07}}], "lowest_form_over_the_lowest_state_of_Na_here_eV": {"r²SCAN": 2.37, "PBEsol": 2.56, "RPBE": 2.19}, "main_hops": [{"hop": 1, "between_forms": ["B", "B"], "atoms_that_move_A": [["Na", 2.23]], "Na_at_the_top": {"neighbours_A": {"Ru": [2.45, 2.48, 2.49, 2.57, 2.92, 2.92, 2.92, 2.92]}, "next_atom_beyond_those_A": 3.49, "Voronoi_volume_A3": 17.6, "Bader_charge_e": 0.74}, "top_over_its_two_ends_eV": {"r²SCAN": [0.42, 0.42]}, "top_over_the_lowest_form_eV": {"r²SCAN": 0.49}}, {"hop": 2, "between_forms": ["B", "B"], "atoms_that_move_A": [["Ru", 2.83]], "Ru_at_the_top": {"neighbours_A": {"Ru": [2.36, 2.47, 2.47, 2.81, 2.82, 2.82, 2.82], "Na": [2.54]}, "next_atom_beyond_those_A": 3.47, "Voronoi_volume_A3": 16.8, "Bader_charge_e": 0.01}, "top_over_its_two_ends_eV": {"r²SCAN": [2.17, 2.17]}, "top_over_the_lowest_form_eV": {"r²SCAN": 2.24}}, {"hop": 3, "between_forms": ["B", "one that isn't listed"], "atoms_that_move_A": [["Ru", 2.61]], "Ru_at_the_top": {"neighbours_A": {"Ru": [2.4, 2.44, 2.44, 2.53, 2.8, 2.8, 2.83, 2.83]}, "next_atom_beyond_those_A": 3.41, "Voronoi_volume_A3": 16.7, "Bader_charge_e": 0.04}, "top_over_the_lowest_form_eV": {"r²SCAN": 2.25}}], "lowest_route_in_any_direction": {"hops_in_a_repeat": 5, "repeat_A": 2.7, "highest_hop": 3, "migration_barrier_eV": {"r²SCAN": 2.25, "PBEsol": 2.35, "RPBE": 2.1}}}, {"defect": "Na as an interstitial, or on a site beside an interstitial Ru atom", "not_calculated": "The learned potential put this defect's forms, and any routes that it found, over 1 eV above another's."}], "at_the_boundary": [{"defect": "Na on a site", "searched": {"PET-MAD": {"starts": 23, "forms": 7}, "r²SCAN": {"forms": 4}}, "forms": [{"form": "A", "Na": {"height_A": 1.25, "neighbours_A": {"Ru": [2.59, 2.61, 2.63, 2.66, 2.71, 2.74, 2.76, 2.78, 2.81, 2.82, 2.93, 3.1, 3.24]}, "next_atom_beyond_those_A": 3.77, "Voronoi_volume_A3": 14.6, "from_the_nearest_Ru_site_A": 0.1, "Bader_charge_e": 0.73}, "over_the_lowest_form_eV": {"r²SCAN": 0.0}}, {"form": "B", "Na": {"height_A": 0.63, "neighbours_A": {"Ru": [2.57, 2.62, 2.62, 2.69, 2.7, 2.74, 2.75, 2.75, 2.8, 2.86, 2.94, 3.05, 3.3]}, "next_atom_beyond_those_A": 3.75, "Voronoi_volume_A3": 14.5, "from_the_nearest_Ru_site_A": 0.11, "Bader_charge_e": 0.73}, "over_the_lowest_form_eV": {"r²SCAN": 0.03}}], "lowest_form_over_the_lowest_state_of_Na_here_eV": {"r²SCAN": 0.0, "PBEsol": 0.0, "RPBE": 0.0}}, {"defect": "Na in place of Ru, with one Ru vacancy", "searched": {"PET-MAD": {"starts": 267, "forms": 245, "paths": 1019}, "r²SCAN": {"forms": 29, "paths": 29, "further_tops_looked_at": 20}}, "forms": [{"form": "A", "Na": {"height_A": 0.19, "neighbours_A": {"Ru": [2.55, 2.58, 2.63, 2.74, 2.87, 2.9, 2.9, 3.1, 3.17]}, "next_atom_beyond_those_A": 3.21, "Voronoi_volume_A3": 17.9, "from_the_nearest_Ru_site_A": 0.87, "Bader_charge_e": 0.76}, "emptiest_Ru_site_before_it_was_emptied": {"height_A": 0.72, "neighbours_A": {"Ru": [2.52, 2.57, 2.61, 2.64, 2.65, 2.65, 2.66, 2.67, 2.7, 2.72, 2.99, 3.11]}, "next_atom_beyond_those_A": 3.41, "Voronoi_volume_A3": 13.7}, "nearest_atom_to_that_site_now_A": 1.65, "Na_to_that_A": 1.65, "over_the_lowest_form_eV": {"r²SCAN": 0.0}}, {"form": "B", "Na": {"height_A": 0.77, "neighbours_A": {"Ru": [2.56, 2.59, 2.65, 2.76, 2.82, 2.84, 2.84, 2.86, 2.87, 3.15]}, "next_atom_beyond_those_A": 3.24, "Voronoi_volume_A3": 17.3, "from_the_nearest_Ru_site_A": 0.59, "Bader_charge_e": 0.74}, "emptiest_Ru_site_before_it_was_emptied": {"height_A": 1.34, "neighbours_A": {"Ru": [2.57, 2.58, 2.58, 2.63, 2.67, 2.67, 2.68, 2.69, 2.69, 2.7, 2.85, 3.11]}, "next_atom_beyond_those_A": 3.41, "Voronoi_volume_A3": 13.7}, "nearest_atom_to_that_site_now_A": 2.0, "Na_to_that_A": 2.0, "over_the_lowest_form_eV": {"r²SCAN": 0.09}}, {"form": "C", "Na": {"height_A": 0.53, "neighbours_A": {"Ru": [2.58, 2.59, 2.62, 2.71, 2.75, 2.79, 2.79, 2.99, 3.07, 3.08, 3.08]}, "next_atom_beyond_those_A": 3.27, "Voronoi_volume_A3": 17.0, "from_the_nearest_Ru_site_A": 0.55, "Bader_charge_e": 0.74}, "emptiest_Ru_site_before_it_was_emptied": {"height_A": 0.0, "neighbours_A": {"Ru": [2.58, 2.58, 2.61, 2.61, 2.65, 2.65, 2.71, 2.71, 2.78, 2.78, 2.85, 2.85]}, "next_atom_beyond_those_A": 3.63, "Voronoi_volume_A3": 13.7}, "nearest_atom_to_that_site_now_A": 2.06, "Na_to_that_A": 2.06, "over_the_lowest_form_eV": {"r²SCAN": 0.32}}, {"form": "D", "Na": {"height_A": 0.62, "neighbours_A": {"Ru": [2.57, 2.61, 2.62, 2.67, 2.69, 2.72, 2.74, 2.75, 2.8, 2.86, 2.96, 3.06, 3.29]}, "next_atom_beyond_those_A": 3.73, "Voronoi_volume_A3": 14.5, "from_the_nearest_Ru_site_A": 0.11, "Bader_charge_e": 0.73}, "emptiest_Ru_site_before_it_was_emptied": {"height_A": 0.72, "neighbours_A": {"Ru": [2.52, 2.57, 2.61, 2.64, 2.65, 2.65, 2.66, 2.67, 2.7, 2.72, 2.99, 3.11]}, "next_atom_beyond_those_A": 3.41, "Voronoi_volume_A3": 13.7}, "nearest_atom_to_that_site_now_A": 2.31, "Na_to_that_A": 4.67, "over_the_lowest_form_eV": {"r²SCAN": 0.56}}, {"form": "E", "Na": {"height_A": 1.23, "neighbours_A": {"Ru": [2.61, 2.62, 2.62, 2.63, 2.68, 2.76, 2.78, 2.78, 2.82, 2.93, 3.05, 3.23]}, "next_atom_beyond_those_A": 3.76, "Voronoi_volume_A3": 15.4, "from_the_nearest_Ru_site_A": 0.15, "Bader_charge_e": 0.73}, "emptiest_Ru_site_before_it_was_emptied": {"height_A": 0.0, "neighbours_A": {"Ru": [2.58, 2.58, 2.61, 2.61, 2.65, 2.65, 2.71, 2.71, 2.78, 2.78, 2.85, 2.85]}, "next_atom_beyond_those_A": 3.63, "Voronoi_volume_A3": 13.7}, "nearest_atom_to_that_site_now_A": 2.44, "Na_to_that_A": 2.7, "over_the_lowest_form_eV": {"r²SCAN": 0.74}}, {"form": "F", "Na": {"height_A": 0.59, "neighbours_A": {"Ru": [2.57, 2.61, 2.62, 2.64, 2.66, 2.75, 2.75, 2.78, 2.82, 2.97, 3.0, 3.27]}, "next_atom_beyond_those_A": 3.73, "Voronoi_volume_A3": 15.2, "from_the_nearest_Ru_site_A": 0.18, "Bader_charge_e": 0.73}, "emptiest_Ru_site_before_it_was_emptied": {"height_A": 0.72, "neighbours_A": {"Ru": [2.52, 2.57, 2.61, 2.64, 2.65, 2.65, 2.66, 2.67, 2.7, 2.72, 2.99, 3.11]}, "next_atom_beyond_those_A": 3.41, "Voronoi_volume_A3": 13.7}, "nearest_atom_to_that_site_now_A": 2.33, "Na_to_that_A": 2.83, "over_the_lowest_form_eV": {"r²SCAN": 0.76}}, {"form": "G", "Na": {"height_A": 0.62, "neighbours_A": {"Ru": [2.59, 2.63, 2.64, 2.67, 2.71, 2.72, 2.73, 2.77, 2.81, 2.83, 2.93, 3.01, 3.36]}, "next_atom_beyond_those_A": 3.74, "Voronoi_volume_A3": 14.5, "from_the_nearest_Ru_site_A": 0.11, "Bader_charge_e": 0.73}, "emptiest_Ru_site_before_it_was_emptied": {"height_A": 0.0, "neighbours_A": {"Ru": [2.58, 2.58, 2.61, 2.61, 2.65, 2.65, 2.71, 2.71, 2.78, 2.78, 2.85, 2.85]}, "next_atom_beyond_those_A": 3.63, "Voronoi_volume_A3": 13.7}, "nearest_atom_to_that_site_now_A": 2.44, "Na_to_that_A": 4.08, "over_the_lowest_form_eV": {"r²SCAN": 0.8}}, {"form": "H", "Na": {"height_A": 0.61, "neighbours_A": {"Ru": [2.59, 2.62, 2.63, 2.68, 2.72, 2.74, 2.74, 2.74, 2.8, 2.85, 2.92, 3.03]}, "next_atom_beyond_those_A": 3.75, "Voronoi_volume_A3": 14.6, "from_the_nearest_Ru_site_A": 0.13, "Bader_charge_e": 0.73}, "emptiest_Ru_site_before_it_was_emptied": {"height_A": 1.34, "neighbours_A": {"Ru": [2.57, 2.58, 2.58, 2.63, 2.67, 2.67, 2.68, 2.69, 2.69, 2.7, 2.85, 3.11]}, "next_atom_beyond_those_A": 3.41, "Voronoi_volume_A3": 13.7}, "nearest_atom_to_that_site_now_A": 2.34, "Na_to_that_A": 3.36, "over_the_lowest_form_eV": {"r²SCAN": 0.82}}, {"form": "I", "Na": {"height_A": 0.05, "neighbours_A": {"Ru": [2.58, 2.63, 2.63, 2.65, 2.66, 2.69, 2.73, 2.79, 2.81, 2.86, 3.04]}, "next_atom_beyond_those_A": 3.61, "Voronoi_volume_A3": 15.1, "from_the_nearest_Ru_site_A": 0.09, "Bader_charge_e": 0.72}, "emptiest_Ru_site_before_it_was_emptied": {"height_A": 1.34, "neighbours_A": {"Ru": [2.57, 2.58, 2.58, 2.63, 2.67, 2.67, 2.68, 2.69, 2.69, 2.7, 2.85, 3.11]}, "next_atom_beyond_those_A": 3.41, "Voronoi_volume_A3": 13.7}, "nearest_atom_to_that_site_now_A": 2.46, "Na_to_that_A": 2.76, "over_the_lowest_form_eV": {"r²SCAN": 0.87}}], "lowest_form_over_the_lowest_state_of_Na_here_eV": {"r²SCAN": 1.31, "PBEsol": 1.47, "RPBE": 1.18}, "main_hops": [{"hop": 1, "between_forms": ["I", "E"], "atoms_that_move_A": [["Na", 2.62]], "Na_at_the_top": {"height_A": 0.61, "neighbours_A": {"Ru": [2.37, 2.48, 2.49, 2.49, 2.7]}, "next_atom_beyond_those_A": 3.09, "Voronoi_volume_A3": 17.5, "Bader_charge_e": 0.74}, "top_over_its_two_ends_eV": {"r²SCAN": [0.83, 0.95]}, "top_over_the_lowest_form_eV": {"r²SCAN": 1.7}}, {"hop": 2, "between_forms": ["F", "F"], "atoms_that_move_A": [["Na", 2.66]], "Na_at_the_top": {"height_A": 0.0, "neighbours_A": {"Ru": [2.42, 2.43, 2.47, 2.51, 2.51]}, "next_atom_beyond_those_A": 3.16, "Voronoi_volume_A3": 17.1, "Bader_charge_e": 0.73}, "top_over_its_two_ends_eV": {"r²SCAN": [1.01, 1.01]}, "top_over_the_lowest_form_eV": {"r²SCAN": 1.77}}, {"hop": 3, "between_forms": ["one that isn't listed", "one that isn't listed"], "atoms_that_move_A": [["Ru", 2.57]], "Ru_at_the_top": {"height_A": 0.0, "neighbours_A": {"Ru": [2.52, 2.52, 2.55, 2.55, 2.77, 2.77], "Na": [2.61]}, "next_atom_beyond_those_A": 3.22, "Voronoi_volume_A3": 17.1, "Bader_charge_e": -0.01, "moment_muB": 0.58}, "top_over_the_lowest_form_eV": {"r²SCAN": 1.78}}, {"hop": 4, "between_forms": ["one that isn't listed", "C"], "atoms_that_move_A": [["Ru", 2.63]], "Ru_at_the_top": {"height_A": 0.72, "neighbours_A": {"Ru": [2.46, 2.5, 2.59, 2.62, 2.74, 2.79, 3.05], "Na": [2.59]}, "next_atom_beyond_those_A": 3.24, "Voronoi_volume_A3": 16.9, "Bader_charge_e": -0.01, "moment_muB": 0.51}, "top_over_the_lowest_form_eV": {"r²SCAN": 1.83}}, {"hop": 5, "between_forms": ["one that isn't listed", "G"], "atoms_that_move_A": [["Ru", 2.49]], "Ru_at_the_top": {"height_A": 0.28, "neighbours_A": {"Ru": [2.41, 2.5, 2.51, 2.54, 2.75, 2.97, 2.99, 2.99]}, "next_atom_beyond_those_A": 3.18, "Voronoi_volume_A3": 16.7, "Bader_charge_e": 0.05}, "top_over_the_lowest_form_eV": {"r²SCAN": 1.86}}, {"hop": 6, "between_forms": ["D", "C"], "atoms_that_move_A": [["Ru", 2.42]], "Ru_at_the_top": {"height_A": 0.3, "neighbours_A": {"Ru": [2.36, 2.47, 2.48, 2.53]}, "next_atom_beyond_those_A": 2.87, "Voronoi_volume_A3": 16.7, "Bader_charge_e": 0.02}, "top_over_its_two_ends_eV": {"r²SCAN": [1.34, 1.58]}, "top_over_the_lowest_form_eV": {"r²SCAN": 1.9}}, {"hop": 7, "between_forms": ["G", "H"], "atoms_that_move_A": [["Ru", 2.31]], "Ru_at_the_top": {"height_A": 0.68, "neighbours_A": {"Ru": [2.51, 2.52, 2.57, 2.59, 2.76, 2.86, 2.87, 2.93]}, "next_atom_beyond_those_A": 3.16, "Voronoi_volume_A3": 17.2, "Bader_charge_e": 0.05}, "top_over_its_two_ends_eV": {"r²SCAN": [1.13, 1.11]}, "top_over_the_lowest_form_eV": {"r²SCAN": 1.93}}], "lowest_route_along_[1-100]": {"hops_in_a_repeat": 34, "repeat_A": {"[1-100]": 9.37, "[11-2-6]": 0.0}, "highest_hop": 6, "migration_barrier_eV": {"r²SCAN": 1.9, "PBEsol": 1.99, "RPBE": 1.79}}, "lowest_route_along_[11-2-6]": {"hops_in_a_repeat": 17, "repeat_A": {"[1-100]": 2.34, "[11-2-6]": 4.47}, "highest_hop": 7, "migration_barrier_eV": {"r²SCAN": 1.93, "PBEsol": 1.99, "RPBE": 1.83}}}, {"defect": "Na as an interstitial, or on a site beside an interstitial Ru atom", "not_calculated": "The learned potential put this defect's forms, and any routes that it found, over 1 eV above another's."}], "result": {"in the perfect crystal": {"carried_in_r²SCAN_by": "Na in place of Ru, with one Ru vacancy", "activation_energy_eV": {"r²SCAN": 4.62, "PBEsol": 4.91, "RPBE": 4.29}}, "along [1-100]": {"carried_in_r²SCAN_by": "Na in place of Ru, with one Ru vacancy", "activation_energy_eV": {"r²SCAN": 3.21, "PBEsol": 3.46, "RPBE": 2.97}}, "along [11-2-6]": {"carried_in_r²SCAN_by": "Na in place of Ru, with one Ru vacancy", "activation_energy_eV": {"r²SCAN": 3.24, "PBEsol": 3.46, "RPBE": 3.01}}, "segregation_energy_eV_negative_if_bound": {"r²SCAN": -0.78, "PBEsol": -0.8, "RPBE": -0.72}, "easiest_top_over_the_lowest_state_in_the_perfect_crystal_eV": {"r²SCAN": 2.43, "PBEsol": 2.66, "RPBE": 2.25}, "easiest_direction_less_the_perfect_crystal_eV": {"r²SCAN": -1.41, "PBEsol": -1.45, "RPBE": -1.31}, "agreement": "The methods agree on the sign. In r²SCAN, PBEsol and RPBE the activation energy is lower along the boundary. They span 0.14 eV, or 10% of the largest.", "with_the_segregation_energy_counted": {"about": "That difference plus the segregation energy is the change in the activation energy of the flux of Na, while it's dilute and in equilibrium with the perfect crystal. A strongly bound one soon fills its sites, and then gains less.", "easiest_direction_less_the_perfect_crystal_eV": {"r²SCAN": -2.19, "PBEsol": -2.25, "RPBE": -2.04}, "agreement": "The methods agree on the sign. In r²SCAN, PBEsol and RPBE that flux has a lower activation energy along the boundary. They span 0.21 eV, or 9% of the largest."}, "log10_rates": {"about": "The common logarithm of (kT/h) exp(−E/kT), per second, with that activation energy as E. The prefactor is assumed, and entropies and correlation are left out, so it may be off by a few powers of ten.", "at_100_C": {"easiest direction": {"r²SCAN": -30.5, "PBEsol": -33.8, "RPBE": -27.2, "spread": 6.6}, "perfect crystal": {"r²SCAN": -49.5, "PBEsol": -53.4, "RPBE": -45.1, "spread": 8.3}}, "at_400_C": {"easiest direction": {"r²SCAN": -10.9, "PBEsol": -12.8, "RPBE": -9.1, "spread": 3.7}, "perfect crystal": {"r²SCAN": -21.4, "PBEsol": -23.6, "RPBE": -19.0, "spread": 4.6}}}}, "structures": {"of": "Na in place of Ru, with one Ru vacancy, at the boundary, relaxed in r²SCAN", "cell_A": [[9.3673, 0.0, 0.0], [-4.6836, 8.9433, 0.0], [0.0, 0.0, 25.8807]], "boundary_at_z_A": 12.94, "symbols": "Ru Ru Ru Ru Ru Ru Ru Ru Ru Ru Ru Ru Ru Ru Ru Ru Ru Ru Ru Ru Ru Ru Ru Ru Ru Ru Ru Ru Ru Ru Ru Ru Ru Ru Ru Ru Ru Ru Ru Ru Ru Ru Ru Ru Ru Ru Ru Ru Ru Ru Ru Ru Ru Ru Ru Ru Ru Ru Ru Ru Ru Ru Ru Ru Ru Ru Ru Ru Ru Ru Ru Ru Ru Ru Ru Ru Ru Ru Ru Ru Ru Ru Ru Ru Ru Ru Ru Ru Ru Ru Ru Ru Ru Ru Ru Ru Ru Ru Ru Ru Ru Ru Ru Ru Ru Ru Ru Ru Ru Ru Ru Ru Ru Ru Ru Ru Ru Ru Ru Ru Ru Ru Ru Ru Ru Ru Ru Ru Ru Ru Ru Ru Ru Ru Ru Ru Ru Ru Ru Ru Ru Ru Ru Ru Ru Ru Ru Ru Ru Ru Ru Ru Ru Ru Ru Ru Ru Ru Na", "lowest_form_A": [[2.34, 2.52, 0.0], [1.03, 0.38, 0.72], [0.16, 2.82, 1.34], [3.35, 0.81, 1.94], [1.33, 0.81, 23.94], [-0.16, 2.82, 24.54], [3.65, 0.38, 25.16], [0.0, 6.99, 0.0], [-1.31, 4.85, 0.72], [-2.18, 7.29, 1.34], [1.01, 5.28, 1.94], [-1.01, 5.28, 23.94], [-2.5, 7.29, 24.54], [1.31, 4.85, 25.16], [7.02, 2.52, 0.0], [5.72, 0.38, 0.72], [4.84, 2.82, 1.34], [8.03, 0.81, 1.94], [6.02, 0.81, 23.94], [4.53, 2.82, 24.54], [8.33, 0.38, 25.16], [4.68, 6.99, 0.0], [3.38, 4.85, 0.72], [2.5, 7.29, 1.34], [5.69, 5.28, 1.94], [3.68, 5.28, 23.94], [2.18, 7.29, 24.54], [5.99, 4.85, 25.16], [2.49, 3.22, 2.61], [0.96, 1.2, 3.25], [0.18, 3.65, 3.89], [3.29, 1.62, 4.54], [2.51, 4.06, 5.19], [0.95, 2.03, 5.84], [2.5, -0.0, 6.47], [3.28, 2.43, 7.11], [0.16, 0.4, 7.75], [0.94, 2.84, 8.4], [2.5, 0.81, 9.06], [-1.41, 3.26, 9.7], [0.13, 1.25, 10.32], [0.95, 3.66, 11.01], [2.5, 1.65, 11.63], [-0.05, 1.99, 12.92], [1.3, 4.11, 13.66], [2.18, 1.67, 14.27], [-0.89, 3.64, 15.03], [-0.12, 1.22, 15.56], [1.42, 3.27, 16.18], [2.18, 0.82, 16.82], [-0.92, 2.85, 17.48], [-0.16, 0.39, 18.12], [1.4, 2.44, 18.78], [2.18, 0.0, 19.41], [-0.95, 2.03, 20.05], [2.17, 4.07, 20.69], [1.39, 1.62, 21.34], [-0.18, 3.66, 22.0], [3.72, 1.2, 22.63], [2.19, 3.23, 23.27], [0.15, 7.7, 2.61], [-1.38, 5.67, 3.25], [-2.16, 8.12, 3.89], [0.95, 6.09, 4.54], [0.17, 8.53, 5.19], [-1.4, 6.5, 5.84], [0.16, 4.47, 6.47], [0.94, 6.9, 7.11], [-2.19, 4.88, 7.76], [-1.4, 7.31, 8.41], [0.15, 5.26, 9.07], [-3.74, 7.74, 9.69], [-2.22, 5.71, 10.36], [-1.36, 8.11, 11.01], [0.09, 6.07, 11.63], [-3.69, 8.63, 12.2], [-2.37, 6.59, 12.97], [-1.0, 8.65, 13.67], [-0.15, 6.14, 14.26], [-3.33, 8.13, 14.88], [-2.47, 5.71, 15.5], [-0.95, 7.75, 16.19], [-0.14, 5.32, 16.86], [-3.28, 7.31, 17.46], [-2.5, 4.89, 18.12], [-0.95, 6.91, 18.78], [-0.16, 4.47, 19.42], [-3.29, 6.51, 20.04], [-0.17, 8.54, 20.69], [-0.96, 6.1, 21.34], [-2.52, 8.13, 21.99], [1.38, 5.67, 22.63], [-0.15, 7.7, 23.27], [7.17, 3.22, 2.61], [5.64, 1.2, 3.25], [4.86, 3.65, 3.88], [7.98, 1.62, 4.54], [7.19, 4.06, 5.19], [5.63, 2.02, 5.83], [7.18, -0.0, 6.47], [7.96, 2.44, 7.14], [4.84, 0.39, 7.76], [5.6, 2.84, 8.41], [7.18, 0.81, 9.05], [3.27, 3.26, 9.71], [4.81, 1.21, 10.32], [5.57, 3.63, 10.88], [7.16, 1.59, 11.62], [3.36, 4.1, 12.23], [4.78, 2.03, 12.95], [6.89, 1.65, 14.26], [3.73, 3.68, 14.87], [4.55, 1.27, 15.56], [6.09, 3.28, 16.18], [6.87, 0.82, 16.83], [3.75, 2.86, 17.49], [4.53, 0.41, 18.13], [6.09, 2.45, 18.74], [6.86, 0.0, 19.41], [3.74, 2.04, 20.04], [6.86, 4.06, 20.69], [6.07, 1.62, 21.34], [4.51, 3.65, 21.99], [8.4, 1.2, 22.63], [6.88, 3.23, 23.27], [4.83, 7.7, 2.61], [3.3, 5.67, 3.25], [2.52, 8.12, 3.88], [5.64, 6.09, 4.54], [4.85, 8.53, 5.19], [3.29, 6.5, 5.83], [4.84, 4.46, 6.47], [5.63, 6.9, 7.1], [2.49, 4.88, 7.75], [3.27, 7.31, 8.41], [4.82, 5.31, 9.03], [0.93, 7.7, 9.71], [2.47, 5.71, 10.34], [3.33, 8.13, 10.99], [4.83, 6.12, 11.61], [0.99, 8.54, 12.21], [2.34, 6.42, 12.94], [3.67, 8.55, 13.67], [4.61, 6.07, 14.22], [1.36, 8.15, 14.89], [2.2, 5.72, 15.54], [3.75, 7.71, 16.16], [4.53, 5.27, 16.81], [1.41, 7.32, 17.47], [2.19, 4.89, 18.13], [3.74, 6.91, 18.77], [4.53, 4.47, 19.41], [1.39, 6.51, 20.05], [4.52, 8.53, 20.69], [3.73, 6.1, 21.34], [2.16, 8.13, 22.0], [6.06, 5.67, 22.63], [4.53, 7.7, 23.27], [-2.0, 4.08, 12.75]], "top_of_the_easiest_route_A": [[2.34, 2.52, 0.0], [1.03, 0.38, 0.72], [0.16, 2.82, 1.34], [3.35, 0.81, 1.94], [1.33, 0.81, 23.94], [-0.16, 2.82, 24.54], [3.65, 0.38, 25.16], [0.0, 6.99, 0.0], [-1.31, 4.85, 0.72], [-2.18, 7.29, 1.34], [1.01, 5.28, 1.94], [-1.01, 5.28, 23.94], [-2.5, 7.29, 24.54], [1.31, 4.85, 25.16], [7.02, 2.52, 0.0], [5.72, 0.38, 0.72], [4.84, 2.82, 1.34], [8.03, 0.81, 1.94], [6.02, 0.81, 23.94], [4.53, 2.82, 24.54], [8.33, 0.38, 25.16], [4.68, 6.99, 0.0], [3.38, 4.85, 0.72], [2.5, 7.29, 1.34], [5.69, 5.28, 1.94], [3.68, 5.28, 23.94], [2.18, 7.29, 24.54], [5.99, 4.85, 25.16], [2.5, 3.22, 2.61], [0.97, 1.18, 3.25], [0.19, 3.63, 3.89], [3.31, 1.59, 4.54], [2.53, 4.03, 5.19], [0.97, 1.99, 5.84], [2.53, -0.05, 6.47], [3.32, 2.38, 7.1], [0.19, 0.35, 7.79], [0.97, 2.78, 8.41], [2.53, 0.74, 9.06], [-1.37, 3.16, 9.66], [0.18, 1.16, 10.4], [1.1, 3.61, 10.94], [2.54, 1.52, 11.61], [-0.55, 0.74, 13.24], [1.32, 4.2, 13.68], [1.97, 1.71, 14.21], [-0.98, 3.75, 14.98], [-0.18, 1.33, 15.62], [1.35, 3.34, 16.18], [2.14, 0.9, 16.83], [-0.99, 2.93, 17.49], [-0.2, 0.47, 18.13], [1.36, 2.49, 18.78], [2.15, 0.04, 19.41], [-0.98, 2.08, 20.06], [2.15, 4.1, 20.69], [1.37, 1.65, 21.34], [-0.19, 3.68, 22.0], [3.71, 1.22, 22.63], [2.18, 3.24, 23.27], [0.15, 7.69, 2.61], [-1.37, 5.65, 3.25], [-2.15, 8.1, 3.89], [0.97, 6.06, 4.54], [0.19, 8.5, 5.19], [-1.36, 6.46, 5.83], [0.19, 4.42, 6.47], [0.98, 6.85, 7.11], [-2.15, 4.82, 7.74], [-1.37, 7.24, 8.4], [0.19, 5.21, 9.06], [-3.7, 7.65, 9.69], [-2.16, 5.62, 10.34], [-1.32, 8.02, 10.98], [0.19, 6.0, 11.61], [-3.56, 8.33, 12.27], [-2.21, 6.32, 12.87], [-1.18, 8.66, 13.57], [-0.14, 6.21, 14.26], [-3.34, 8.2, 14.94], [-2.49, 5.76, 15.55], [-0.98, 7.82, 16.14], [-0.18, 5.38, 16.84], [-3.31, 7.37, 17.47], [-2.54, 4.94, 18.13], [-0.98, 6.97, 18.77], [-0.19, 4.52, 19.42], [-3.32, 6.54, 20.05], [-0.19, 8.57, 20.69], [-0.97, 6.12, 21.34], [-2.54, 8.15, 21.99], [1.37, 5.69, 22.63], [-0.16, 7.71, 23.27], [7.18, 3.22, 2.61], [5.66, 1.18, 3.25], [4.87, 3.63, 3.88], [8.0, 1.59, 4.54], [7.22, 4.02, 5.19], [5.66, 1.99, 5.83], [7.21, -0.04, 6.47], [8.0, 2.39, 7.13], [4.87, 0.34, 7.75], [5.66, 2.78, 8.39], [7.22, 0.74, 9.04], [3.34, 3.2, 9.7], [4.82, 1.16, 10.33], [5.67, 3.58, 10.95], [7.11, 1.49, 11.62], [3.36, 4.01, 12.23], [4.78, 1.94, 12.86], [5.89, 4.17, 13.59], [6.8, 1.78, 14.34], [3.66, 3.72, 14.85], [4.47, 1.3, 15.5], [6.02, 3.34, 16.2], [6.8, 0.87, 16.82], [3.71, 2.91, 17.47], [4.48, 0.46, 18.11], [6.04, 2.49, 18.77], [6.83, 0.05, 19.41], [3.7, 2.07, 20.04], [6.83, 4.1, 20.69], [6.05, 1.65, 21.34], [4.49, 3.68, 21.99], [8.39, 1.22, 22.63], [6.86, 3.24, 23.27], [4.84, 7.69, 2.61], [3.32, 5.65, 3.25], [2.53, 8.1, 3.89], [5.66, 6.06, 4.54], [4.87, 8.5, 5.19], [3.32, 6.46, 5.83], [4.87, 4.42, 6.47], [5.66, 6.86, 7.11], [2.53, 4.82, 7.76], [3.32, 7.26, 8.42], [4.89, 5.22, 9.04], [0.99, 7.65, 9.7], [2.54, 5.65, 10.33], [3.35, 8.06, 11.0], [4.87, 6.0, 11.61], [0.95, 8.45, 12.22], [2.43, 6.5, 12.97], [4.5, 6.25, 14.26], [1.41, 8.22, 14.86], [2.19, 5.79, 15.55], [3.69, 7.82, 16.22], [4.49, 5.35, 16.81], [1.37, 7.38, 17.47], [2.15, 4.93, 18.13], [3.71, 6.96, 18.75], [4.49, 4.52, 19.41], [1.37, 6.55, 20.04], [4.49, 8.57, 20.69], [3.71, 6.12, 21.34], [2.15, 8.15, 21.99], [6.05, 5.69, 22.63], [4.52, 7.71, 23.27], [-1.08, 3.67, 12.39]]}, "run_times": ["search for forms and paths on the learned potential PET-MAD, 19 runs (95 to 160 atoms): 2 to 2,057 s each on 8 vCPUs (AMD EPYC, Intel Xeon).", "search for forms and paths on the learned potential PET-MAD, 2 runs (159 to 161 atoms): 4,028 to 10,079 s each on 16 vCPUs (AMD EPYC).", "force constants on the learned potential PET-MAD, from which DFT's optimiser starts, 21 runs (159 to 160 atoms): 52 to 184 s each on 8 vCPUs (AMD EPYC, Intel Xeon).", "r²SCAN relaxations of forms, paths and saddles in the DFT code, 26 runs (159 to 160 atoms): 25 to 124 s each on one H100.", "r²SCAN single point, with a search for lower electronic states, in the DFT code, 19 runs (159 to 160 atoms): 59 to 91 s each on one H100.", "PBEsol stresses of the perfect crystal, for its lattice, in the DFT code (2 atoms): 13 s on 16 vCPUs (AMD EPYC).", "PBEsol single point, with a search for lower electronic states, in the DFT code, 6 runs (159 to 160 atoms): 28 to 38 s each on one H100.", "RPBE stresses of the perfect crystal, for its lattice, in the DFT code (2 atoms): 13 s on 16 vCPUs (AMD EPYC).", "RPBE single point, with a search for lower electronic states, in the DFT code, 7 runs (159 to 160 atoms): 29 to 34 s each on one H100.", "PBEsol single point, with a search for lower electronic states, in the DFT code (160 atoms): 29 s on one H200.", "r²SCAN relaxations of forms, paths and saddles in the DFT code, 9 runs (95 to 96 atoms): 257 to 1,494 s each on 8 vCPUs (AMD EPYC 9755).", "r²SCAN single point, with a search for lower electronic states, in the DFT code, 7 runs (95 to 96 atoms): 676 to 1,155 s each on 8 vCPUs (AMD EPYC, AMD EPYC 9755).", "PBEsol single point, with a search for lower electronic states, in the DFT code, 5 runs (95 to 96 atoms): 238 to 473 s each on 8 vCPUs (AMD EPYC, AMD EPYC 9755).", "RPBE single point, with a search for lower electronic states, in the DFT code, 5 runs (95 to 96 atoms): 251 to 651 s each on 8 vCPUs (AMD EPYC, AMD EPYC 9755)."]}